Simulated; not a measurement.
{"formula": "ZnIn2SnP4", "space_group": "I-42m", "property": "second-order optical susceptibility", "method": {"name": "r²SCAN perturbation theory to third order, for the electrons at low frequency with the ions held", "program": "The DFT code, with our own scripts for the figures over directions", "known_error": "In our tests on CdTe, ZnGeP₂, GaAs and ZnO, whose gaps in r²SCAN are under 1.5 eV, the largest entries were 1.2, 1.2, 1.35 and 3.2 times those measured with infrared light (ZnO's by Zu et al., arXiv:2304.14532), and a smaller entry was far rougher."}, "notes": ["The response has local fields but no excitons, and keeps r²SCAN's own gap, which is about 1.1 eV on its k-mesh, though a mesh can miss the band edges.", "d is half of χ⁽²⁾, in Voigt's notation with x, y and z along a, b and c. Symmetry, and Kleinman's at low frequency, gives the entries that aren't listed, and all change sign in the inverted crystal.", "A powder's d is Kurtz and Perry's root mean square over orientations, which ignores phase matching. The largest d is a size, without its sign.", "A direction in square brackets is a lattice vector's.", "The values leave out spin–orbit coupling."], "structure": {"cell": {"a": 5.775, "c": 11.587}, "sites": [["Zn", "2a", 0, 0, 0], ["In", "4d", 0, 0.5, 0.25], ["Sn", "2b", 0, 0, 0.5], ["P", "8i", 0.2401, 0.2401, 0.1189]], "relaxed_in": "r²SCAN", "starting_structure": "a calculated one, made by putting other elements into a structure from the Materials Project or the Crystallography Open Database and relaxing it with the learned potential PET-OMat"}, "values": {"powder_d_pm_per_V": 68.7, "largest_d_with_pump_and_harmonic_polarised_alike_pm_per_V": 93.8, "light_polarised_for_that_d": "along [221]", "d_pm_per_V": {"d14": 81.3}, "refractive_indices_for_light_polarised": {"across c": 3.185, "along c": 3.182}, "miller_ratio_pm_per_V": 0.09}, "ground_state": {"method": "r²SCAN", "program": "dft", "energy_above_hull_meV_per_atom": 8, "magnetic_order": "none"}, "notes_on_the_results": {"notes": ["Miller's ratio is the powder's d over the cube of the mean linear susceptibility. The run bounds its own numerical error at 0.10 pm/V in an entry of d.", "The remaining notes are on the crystal's structure and ground state.", "At its size, the gap in r²SCAN is typically 20 to 40% too narrow, by our tests, and can be under half the real one."]}, "run_times": {"this_property": ["r²SCAN DFPT Raman tensors and χ⁽²⁾ with their ground state (8 atoms, 4×4×4 k-mesh, 9×9×9 k-mesh for the density and further k-points of its own for the field's response): 5.1 min on 16 vCPUs (AMD EPYC)."]}}